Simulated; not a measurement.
{"formula": "LaIr4Sn6", "space_group": "I-42m", "property": "optical response and colour of a metal", "method": {"name": "r²SCAN", "program": "dft", "known_error": "In our tests on 21 metals, its reflectance near 633 nm missed the measured one by 4 percentage points in the median, but by 19 to 28 in copper, TiN and AuAl₂, and in an earlier test by 38 in VN."}, "notes": ["The spectrum is that of independent particles, without local fields or spin–orbit coupling. The free electrons' damping isn't calculated, but taken as 0.1 eV. The transitions between bands are smeared by 0.1 eV, and their lifetimes, which would smooth peaks and dips, are left out.", "A reflectance is a flat surface's at normal incidence, and the colour is that of its mirror reflection in daylight. They and ε are means over polarisations. The film is free-standing and has that mean ε, and the sunlight is AM1.5G. The sphere is far smaller than the wavelength, and a value for a range is a mean over photon energy.", "r²SCAN misplaces the f levels of La, so the transitions from or to them are unreliable.", "The lowest plasmon is taken as the first energy at which ε₁ rises through zero with an ε₂ under 2, or under 5 if that zero is sharp. The strongest peak of energy loss can lie far higher. Over 8 eV ε₁ often grazes zero, so the plasmon can be many eV wide, and another zero could have counted. Its energy hasn't been tested against measurement."], "values": {"unscreened_plasma_energy_of_free_electrons_eV": 2.8, "least_unscreened_plasma_energy_over_polarisations_eV": 1.33, "polarisation_of_plasmon_and_onset": "across c", "lowest_plasmon_eV": 14.96, "interband_onset_eV": null, "reflectance_percent": {"450 nm": 49, "550 nm": 49, "633 nm": 43, "650 nm": 43}, "permittivity_at_633_nm": {"ε1": 17, "ε2": 12}, "interband_ε2": {"0.5 eV": 11, "0.75 eV": 12, "1 eV": 15, "1.25 eV": 9.4, "1.5 eV": 7.9, "2 eV": 12, "3 eV": 20, "5 eV": 12}, "colour_CIELAB": {"L*": 75, "a*": -4, "b*": -1, "C*": 4}, "sunlight_absorbed_by_an_opaque_piece_percent": 55, "daylight_through_a_10_nm_film_percent": 22, "width_of_hyperbolic_range_eV": 0.28, "absorption_of_a_small_sphere_in_water_um2_per_um3": {"400 to 700 nm": 8.2, "700 to 1350 nm": 4.3}, "mean_interband_ε2_from_800_to_2500_nm": 11}, "structure": {"cell": {"a": 7.061, "c": 9.658}, "sites": [["La", "2a", 0, 0, 0], ["Ir", "8i", 0.185, 0.185, 0.4193], ["Sn", "4c", 0, 0.5, 0], ["Sn", "8i", 0.1665, 0.1665, 0.698]], "relaxed_in": "r²SCAN", "starting_structure": "a calculated one from the Alexandria database"}, "ground_state": {"method": "r²SCAN", "program": "dft", "energy_above_hull_meV_per_atom": 0, "magnetic_order": "none"}, "notes_on_the_results": {"notes": ["The free electrons' plasma energy is 2.80 eV (3.3 across c and 1.3 along c). The plasmon is given for light polarised across c, where the crystal conducts best. That polarisation's ε₁ first rises through zero at 0.78 eV, but with an ε₂ of 13 that is too damped to count as a plasmon. The lowest zero that is sharp, or has little loss, is the plasmon at 14.96 eV.", "Up to 8 eV, the mean ε₂ of the transitions between bands has local peaks of 16 at 0.9 eV and 22 at 2.4 eV. For light polarised across c, the ε₂ of the transitions between bands is already over 1 at 0.3 eV, the lowest energy that is looked at, so no onset is given. A clear window, in which it stays under 1 just above the plasmon, is looked for only where the plasmon lies under 5 eV.", "Between 0.5 and 5 eV, a small sphere of it in water absorbs with its most prominent peak at 1.20 eV, where its cross-section for each volume is 5.8 μm² per μm³ and ε is 6.5 + 9.6i for the polarisation that absorbs most. By 5 eV that cross-section has risen further, to 42. The sphere's plasmon needs ε₁ near −3.5 and a small ε₂.", "From 0.3 eV, the lowest energy that is looked at, to 0.58 eV the crystal is hyperbolic: ε₁ is negative for one polarisation and positive for another, and in both larger in size than ε₂. The loss matters least at 0.44 eV, where ε is −46 + 29i across c and 25 + 8.8i along c. Its upper end is set by the negative ε₁, and just beyond it ε is −15 + 15i across c."]}, "run_times": {"this_property": ["r²SCAN single point with independent-particle optics (11 atoms, 7×7×7 k-mesh, 184 bands, k·p interpolation between the k-points): 2.6 min on 4 vCPUs (Intel Xeon)."]}}